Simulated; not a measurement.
{"formula": "BaLaAgO3", "space_group": "P2_1/m", "property": "Seebeck coefficient against doping and temperature", "of": {"carriers": "holes"}, "method": {"name": "Boltzmann equation at a constant relaxation time, on r²SCAN's bands with spin–orbit coupling", "program": "The DFT code and BoltzTraP2 26.3.1", "known_error": "In our only tests with gaps over 1 eV in r²SCAN, on three oxides and TiCoSb, whose gaps reach 2.2 eV, it fell short of all 14 measured coefficients, typically by a third."}, "notes": ["BoltzTraP2 interpolated the bands from 199 k-points that symmetry leaves distinct, and misses further points near the edges by about 2 meV.", "Each mass is that of one parabolic band with as many holes and the same conductivity or Seebeck coefficient.", "The values without an axis are for grains of all orientations side by side. In so low a symmetry the axes are the conductivity's principal ones, which are found anew at each doping and temperature.", "While one sign of carrier conducts, the coefficient depends on how the relaxation time changes with energy, and not on its length. The second set of values has scattering in proportion to the density of states, which in doped crystals missed measurements by more, nearly always falling short, and sometimes had the wrong sign.", "Doping only moves the Fermi level in the static crystal's bands, which is crude at 10²¹ per cm³. Phonon drag and polarons are left out, and whether the crystal can be so doped or so heated isn't calculated.", "The remaining notes are on the crystal's structure and ground state.", "r²SCAN puts Cu's and Ag's filled d levels too high, so such a compound's gap is typically 0.8 to 1.5 eV too narrow, and can close."], "caution": "Some of these results are doubtful; see the notes after them.", "structure": {"cell": {"a": 7, "b": 3.85, "c": 9.408, "beta": 104.71}, "sites": [["Ag", "2e", 0.2066, 0.25, 0.0036], ["Ba", "2e", 0.4658, 0.25, 0.6853], ["La", "2e", 0.0314, 0.25, 0.3339], ["O", "2e", 0.151, 0.25, 0.7802], ["O", "2e", 0.299, 0.25, 0.2274], ["O", "2e", 0.799, 0.25, 0.5005]], "relaxed_in": "r²SCAN", "starting_structure": "a calculated one from the Alexandria database"}, "values": {"net_doping_per_cm3": [1e+18, 1e+19, 1e+20, 1e+21], "seebeck_coefficient_microvolt_per_K": {"300 K": [753, 555, 357, 165], "600 K": [821, 623, 425, 228], "900 K": [861, 663, 465, 268]}, "seebeck_coefficient_with_scattering_by_density_of_states_microvolt_per_K": {"300 K": [693, 495, 300, 130], "600 K": [789, 591, 393, 202], "900 K": [837, 638, 440, 245]}, "seebeck_coefficient_by_axis_microvolt_per_K": {"best conducting": {"300 K": [753, 554, 357, 163], "600 K": [818, 619, 421, 224], "900 K": [857, 659, 461, 264]}, "second": {"300 K": [755, 556, 359, 170], "600 K": [826, 627, 429, 233], "900 K": [862, 664, 466, 268]}, "third": {"300 K": [751, 553, 355, 161], "600 K": [822, 624, 426, 230], "900 K": [867, 669, 471, 274]}}, "conductivity_over_relaxation_time_1e18_per_ohm_m_s": {"300 K": [0.0077, 0.077, 0.76, 6.7], "600 K": [0.0053, 0.053, 0.52, 4.9], "900 K": [0.0042, 0.042, 0.41, 4.0]}, "conductivity_over_relaxation_time_by_axis_1e18_per_ohm_m_s": {"best conducting": {"300 K": [0.011, 0.11, 1.1, 9.5], "600 K": [0.0073, 0.073, 0.72, 6.8], "900 K": [0.0057, 0.057, 0.56, 5.4]}, "second": {"300 K": [0.007, 0.07, 0.69, 6.1], "600 K": [0.005, 0.05, 0.49, 4.7], "900 K": [0.004, 0.04, 0.39, 3.8]}, "third": {"300 K": [0.0053, 0.053, 0.52, 4.5], "600 K": [0.0036, 0.036, 0.35, 3.3], "900 K": [0.0029, 0.029, 0.29, 2.7]}}, "fermi_level_below_the_valence_band_top_eV": {"300 K": [-0.17, -0.11, -0.05, 0.02], "600 K": [-0.39, -0.27, -0.15, -0.03], "900 K": [-0.64, -0.46, -0.28, -0.09]}, "conductivity_mass_in_electron_masses": {"300 K": [3.7, 3.7, 3.7, 4.2], "600 K": [5.3, 5.3, 5.4, 5.7], "900 K": [6.8, 6.8, 6.8, 7.1]}, "seebeck_mass_in_electron_masses": {"300 K": [7.5, 7.5, 7.4, 7.0], "600 K": [6.3, 6.3, 6.3, 6.1], "900 K": [5.7, 5.8, 5.7, 5.6]}, "highest_power_factor_over_relaxation_time_1e10_W_per_m_K2_s": {"300 K": 18, "600 K": 26, "900 K": 28}, "doping_at_that_power_factor_per_cm3": {"300 K": 8e+20, "600 K": 1e+21, "900 K": 1e+21}, "seebeck_coefficient_at_that_power_factor_microvolt_per_K": {"300 K": 183, "600 K": 228, "900 K": 268}, "gap_of_these_bands_eV": 3.11}, "ground_state": {"method": "r²SCAN", "program": "dft", "energy_above_hull_meV_per_atom": 47, "magnetic_order": "none"}, "notes_on_the_results": {"notes": ["The bands have a gap of 3.11 eV, against a gap of 3.14 eV without spin–orbit coupling. r²SCAN puts empty f bands too low and filled ones too high, so these results would be unreliable if the narrow f bands of La lay near a band edge, which this calculation doesn't tell.", "Within 0.3 eV of their top, the valence bands have maxima at the zone-boundary point k = (0.5, 0.5, 0) (one valley, shared by 2 bands), at a point near k = (0, 0.45, 0.5) (2 valleys), at the zone-boundary point k = (0, 0, 0.5) (one valley, 0.02 eV lower), at the zone-boundary point k = (0.5, 0.5, 0) (one valley, shared by 2 bands, 0.14 eV lower) and further off at other points. Here k is in the reciprocal axes of the conventional cell. Valleys with a barrier of under 15 meV between them count as one.", "The highest power factor is sought among the dopings of 10¹⁷ to 10²¹ per cm³ that give the coefficient the carriers' own sign, and leave the Fermi level within 0.5 eV of the gap. At 600 and 900 K it is still rising at one of those limits."]}, "run_times": {"this_property": ["r²SCAN+SOC single point with band energies, 3 runs (12 atoms, 36 k-points): from 13 s (bands at 48 k-points) to 2.5 min (bands at 186 k-points) on 16 vCPUs, summing to 3.0 min.", "BoltzTraP2, band interpolation and Boltzmann transport (12 atoms, 16 bands, 199 irreducible k-points): 8 s on 4 vCPUs (AMD EPYC).", "BoltzTraP2, band interpolation and search for valleys (12 atoms, 16 bands, 199 irreducible k-points): 4 s on 4 vCPUs (AMD EPYC).", "Together these used 48 vCPU-minutes."]}}